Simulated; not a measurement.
{"formula": "GdS", "space_group": "Fm-3m", "property": "plasma frequency and Fermi velocity", "method": {"name": "r²SCAN", "program": "The DFT code and BoltzTraP2 26.3.1", "known_error": "In our tests on 28 metals, its plasma frequencies missed the measured ones by 13% in the median and were mostly too high, most of all in the magnets Fe and FeSn, at 1.7 and 2.6 times the measured."}, "notes": ["BoltzTraP2 interpolated the bands from 1794 irreducible k-points. The sums over the Fermi surface are at 300 K, without spin–orbit coupling, averaged over magnetic domains. The plasma frequency is Drude's, unscreened. All electrons are taken to have one mean free path λ, which isn't calculated. Correlations that make electrons heavier are left out.", "These are the figures of the magnetic order that is given, and can change much with that order.", "The remaining notes are on the crystal's structure and ground state.", "r²SCAN can choose the wrong magnetic order in a metal."], "caution": "The crystal's structure or ground state is in some doubt; see the notes after the results.", "structure": {"cell": {"a": 5.59}, "sites": [["Gd", "4a", 0, 0, 0], ["S", "4b", 0.5, 0.5, 0.5]], "relaxed_in": "r²SCAN", "starting_structure": "a calculated one from the Materials Project"}, "values": {"plasma_frequency_eV": 4.91, "rms_fermi_velocity_1e5_m_per_s": 6.7, "resistivity_times_mean_free_path_1e-16_ohm_m2": 15.0}, "ground_state": {"method": "r²SCAN", "program": "dft", "energy_above_hull_meV_per_atom": 0, "magnetic_order": "antiferromagnetic"}, "notes_on_the_results": {"notes": ["On their own k-mesh, these sums have 0.45 states per eV and atom at the Fermi level.", "The remaining notes are on the crystal's structure and ground state.", "In its magnetic order, a distortion strains the crystal by up to 0.2%, which is averaged out in the structure that is given."]}, "run_times": {"this_property": ["r²SCAN single point with band energies, 8 runs (4 atoms, 2,916 k-points, spin-polarised): from 9 s to 18 s (both of those: bands at 897 k-points) on 16 vCPUs (AMD EPYC), summing to 1.9 min.", "BoltzTraP2, band interpolation and Boltzmann transport, 4 runs (4 atoms, 6 bands): from 10 s (98 irreducible k-points) to 27 s (1,794 irreducible k-points) on 4 vCPUs (AMD EPYC), summing to 58 s.", "Together these used 34 vCPU-minutes."]}}